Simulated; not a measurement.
{"series": "Knocking atoms off bare amorphous Al₂O₃, along the normal", "what_changes": "the kicked atoms", "about": "These values are gathered from the members' own records, and the series may have further members that aren't given here. A pair of members is compared in the methods that have both. The methods disagree on it if two put it in opposite orders, each by more than any stated margin, and it's otherwise too close to tell if one is within that margin. Signs are counted likewise. A percentage is null where the mean size is within the margin. Agreement between methods doesn't show that they're right.", "quantities": [{"quantity": "the least kick that takes it off, in eV", "methods_and_checks": ["Molecular dynamics in r²SCAN in VASP, on few k-points, with each threshold found to within 3%. Where surfaces are compared, each has one site, chosen for its few bonds to the host, and beside a foreign atom if any is. It needn't be the easiest site. A group's atoms all get the same velocity, and the threshold for a recoil of just one of them could be quite different. A sample was searched again in other functionals. Three thresholds in r²SCAN were checked against electron-beam damage. A threshold's largest part is the energy to free an atom, which was checked by 24 elements' cohesive energies, without zero-point or spin–orbit terms. In r²SCAN those are a mean of 0.36 eV (6%) off, and the differences between elements 0.51 eV (25%), of which 94% have the right sign. The three thresholds meet the marks that were set beforehand, and those differences miss theirs, of 20%. Neither check has a surface of this sort, so it's unchecked."], "members": [{"member": "Al from atom 74, with 4 bonds to O", "note": "Its own record lists doubts.", "r²SCAN": 19.1}, {"member": "Al from atom 87, with 3 bonds to O", "note": "AlO leaves.", "r²SCAN": 14.1}, {"member": "O from atom 70, with 2 bonds to Al", "note": "After a weaker kick it comes back while moving fast sideways, and might then bounce off.", "r²SCAN": 11.0}, {"member": "O from atom 89, with 3 bonds to Al", "r²SCAN": 11.9}]}, {"quantity": "the frozen removal energy, in eV", "methods_and_checks": ["In VASP, on few k-points. The energy to take the kicked atoms far away with every atom frozen, theirs and the slab's, as single points on the r²SCAN structure. The slab and the free atoms are each neutral, and each the lowest that a few starting spins led to. The other methods start from r²SCAN's electronic states, and only rVV10 has long-range dispersion. Nothing relaxes, so it's more than a desorption energy. It can't be measured."], "members": [{"member": "Al from atom 74, with 4 bonds to O", "note": "Its own record lists doubts.", "r²SCAN": 15.32, "r²SCAN+rVV10": 15.46, "PBEsol": 15.28, "RPBE": 13.72, "HSE06": 15.25}, {"member": "Al from atom 87, with 3 bonds to O", "r²SCAN": 14.93, "r²SCAN+rVV10": 15.07, "PBEsol": 15.0, "RPBE": 13.5, "HSE06": 14.93}, {"member": "O from atom 70, with 2 bonds to Al", "r²SCAN": 8.59, "r²SCAN+rVV10": 8.64, "PBEsol": 8.73, "RPBE": 7.95, "HSE06": 8.22}, {"member": "O from atom 89, with 3 bonds to Al", "r²SCAN": 9.21, "r²SCAN+rVV10": 9.27, "PBEsol": 9.29, "RPBE": 8.35, "HSE06": 8.83}], "agreement": {"margin": 0.1, "all methods": {"on_each_member's_sign": {"agree": 4, "disagree": 0}, "on_each_pair's_order": {"agree": 6, "disagree": 0}}, "r²SCAN+rVV10 against r²SCAN": {"on_each_member's_sign": {"agree": 4, "disagree": 0}, "on_each_pair's_order": {"agree": 6, "disagree": 0}, "mean_difference": 0.0975, "mean_absolute_difference_as_percent_of_the_mean_size": 0.8, "mean_absolute_difference_in_changes_between_members_as_percent_of_their_mean_size": 1.4}, "PBEsol against r²SCAN": {"on_each_member's_sign": {"agree": 4, "disagree": 0}, "on_each_pair's_order": {"agree": 6, "disagree": 0}, "mean_difference": 0.0625, "mean_absolute_difference_as_percent_of_the_mean_size": 0.7, "mean_absolute_difference_in_changes_between_members_as_percent_of_their_mean_size": 2.1}, "RPBE against r²SCAN": {"on_each_member's_sign": {"agree": 4, "disagree": 0}, "on_each_pair's_order": {"agree": 6, "disagree": 0}, "mean_difference": -1.13, "mean_absolute_difference_as_percent_of_the_mean_size": 9.4, "mean_absolute_difference_in_changes_between_members_as_percent_of_their_mean_size": 13.3}, "HSE06 against r²SCAN": {"on_each_member's_sign": {"agree": 4, "disagree": 0}, "on_each_pair's_order": {"agree": 6, "disagree": 0}, "mean_difference": -0.205, "mean_absolute_difference_as_percent_of_the_mean_size": 1.7, "mean_absolute_difference_in_changes_between_members_as_percent_of_their_mean_size": 5.6}}}]}